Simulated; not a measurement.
{"formula": "Li2CeTeO6", "space_group": "R-3", "property": "orbital make-up of the electronic states", "method": {"name": "r²SCAN, with Löwdin's projections of the states", "program": "our DFT code", "known_error": "In our tests on 61 crystals, our DFT code and VASP agreed within 0.05 eV on a centre and 1 point on a share nine times in ten, but another choice of orbitals often changes a share by 10 to 60% of itself, and typically moves a centre by 0.1 eV, or by 0.3 for an early metal's d and 0.7 for a metal's p."}, "notes": ["Our DFT code projects the states on free atoms' orbitals, made orthogonal by Löwdin's method, and our own script averages over energy, so counts and shares are approximate.", "A shell's centre is the mean energy of the middle 80% of its filled states, over all its element's atoms, and its marks are the means around their 10% and 90% points. Its count includes its share of the bonds, so a formally empty shell has one too.", "What a shell has below the lowest energy that is counted, as in the 2s bands of N, O and F, is left out, so its count can be short.", "Energies are from the valence-band top, and states are counted down to −12 eV, or −17 for Te 5s. A shell may have gaps between its marks, so its centre is a mean and needn't be a level. Weight in a distant band can pull a mark far out, and the centre too.", "The shares of the highest filled and the lowest empty state are means over any states that are degenerate with them. Those within 0.3 eV can differ, since a flatter band nearby can outweigh that state.", "The rest of the states lies in shells that aren't named, such as most elements' outer s, or in no orbital, as between the atoms. Most metals' empty p shells aren't projected on, so their neighbours' counts and shares take in part of that weight.", "The d shell of Ce is wide enough to take in part of the neighbours' states, so its weight in the filled states can be too high.", "These states are calculated without spin–orbit coupling, which would split Ce 4f and Te 5p.", "The remaining notes are on the crystal's structure and ground state.", "The gap in r²SCAN is typically 20 to 30% too narrow, by our tests."], "structure": {"cell": {"a": 5.179, "c": 15.318}, "sites": [["Li", "6c", 0, 0, 0.2015], ["Ce", "3a", 0, 0, 0], ["Te", "3b", 0, 0, 0.5], ["O", "18f", 0.0165, 0.3717, 0.238]], "relaxed_in": "r²SCAN", "starting_structure": "a calculated one from the Alexandria database"}, "values": {"filled_shells": {"Ce 5d": {"electrons_per_atom": 1.4, "centre_eV": -2.81, "lower_mark_eV": -5.6, "upper_mark_eV": -1.0}, "Ce 4f": {"electrons_per_atom": 0.9, "centre_eV": -1.17, "lower_mark_eV": -3.2, "upper_mark_eV": -0.3}, "Te 5s": {"electrons_per_atom": 0.7, "centre_eV": -8.58, "lower_mark_eV": -11.7, "upper_mark_eV": -8.3}, "Te 5p": {"electrons_per_atom": 1.2, "centre_eV": -4.76, "lower_mark_eV": -5.3, "upper_mark_eV": -4.1}, "O 2p": {"electrons_per_atom": 4.9, "centre_eV": -1.83, "lower_mark_eV": -4.6, "upper_mark_eV": -0.4}}, "shares_within_0.3_eV_of_the_valence_band_top_percent": {"O 2p": 94, "Ce 4f": 3, "Ce 5d": 1, "the rest": 2}, "shares_within_0.3_eV_of_the_conduction_band_bottom_percent": {"Ce 4f": 97, "O 2p": 2}, "shares_of_the_highest_filled_state_percent": {"O 2p": 93, "Ce 4f": 4, "the rest": 3}, "shares_of_the_lowest_empty_state_percent": {"Ce 4f": 99}}, "ground_state": {"method": "r²SCAN", "program": "our DFT code", "energy_above_hull_meV_per_atom": 30, "magnetic_order": "none"}, "run_times": {"this_property": ["Our DFT code, r²SCAN single point with density of states (10 atoms, 6×6×6 k-mesh, 13×13×13 k-mesh for the density of states): 14 s on 16 vCPUs (Intel Xeon)."]}}